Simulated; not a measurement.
{"formula": "Ru(CO)6(BF4)2", "space_group": "I4/m", "property": "band gap", "method": {"name": "HSE06, without phonons or spin–orbit coupling, but for the values that name the coupling", "program": "dft", "known_error": "In our tests on crystals of molecules or rare-gas atoms, HSE06's gap was 2 to 4.6 eV narrower than our G₀W₀'s and 3.8 narrower than one measured band gap, though 0.3 above one edge of absorption."}, "notes": ["If this gap lies between the filled and the empty d levels of Ru, excitations within that shell can absorb light far below it.", "Coordinates of k are in the reciprocal axes of the conventional cell."], "values": {"band_gap_eV": 7.17, "gap_type": "direct", "valence_top_at": "zone-boundary point k = (0.5, 0, 0.5)", "conduction_bottom_at": "zone-boundary point k = (0.5, 0, 0.5)", "least_direct_gap_eV": 7.17, "band_gap_with_spin_orbit_eV": 7.16}, "structure": {"cell": {"a": 7.291, "c": 10.818}, "sites": [["Ru", "2a", 0, 0, 0], ["B", "4d", 0, 0.5, 0.25], ["C", "4e", 0, 0, 0.1855], ["C", "8h", 0.1502, 0.2299, 0], ["O", "4e", 0, 0, 0.2892], ["O", "8h", 0.2354, 0.358, 0], ["F", "16i", 0.0851, 0.6322, 0.1755]], "relaxed_in": "r²SCAN+rVV10", "starting_structure": "a calculated one from the Materials Cloud three-dimensional crystals database, as copied in the data set Massive Atomic Diversity"}, "ground_state": {"method": "r²SCAN+rVV10", "program": "dft", "energy_above_hull_meV_per_atom": 47, "band_gap_eV": 5.75, "magnetic_order": "none"}, "notes_on_the_results": {"notes": ["The valence bands are as high at the zone-boundary point k = (0.5, 0.5, 0), to within 0.01 eV.", "The gap with spin–orbit coupling is HSE06's, less the 0.01 eV that the coupling takes from the gap in r²SCAN on this structure."]}, "run_times": {"this_property": ["HSE06 single point with band energies (23 atoms, 16 k-points, bands at 3 k-points): 14 s on 16 vCPUs (AMD EPYC).", "r²SCAN single point, 2 runs (23 atoms): 10 s (5×5×5 k-mesh) and 14 s (4×4×4 k-mesh) on 4 vCPUs.", "r²SCAN single point with band energies, 2 runs (23 atoms, 4×4×4 k-mesh): 6 s (bands at 54 k-points) and 7 s (bands at 45 k-points) on 16 vCPUs (AMD EPYC).", "r²SCAN single point with band energies (23 atoms, 4×4×4 k-mesh, bands at 17 k-points): 11 s on 4 vCPUs (AMD EPYC).", "r²SCAN+SOC single point with band energies (23 atoms, 4×4×4 k-mesh, with a search for the band edges over many further k-points): 7 s on 16 vCPUs (AMD EPYC).", "Together these used 11 vCPU-minutes.", "Of these, the runs added for a study of the band edges with spin–orbit coupling (methods run: r²SCAN, r²SCAN+SOC) used 7.7 vCPU-minutes.", "A calculation may also rest on runs that weren't added for it."]}}